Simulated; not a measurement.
{"formula": "RbBa2PaS5", "space_group": "Immm", "property": "refractive index and optical absorption", "method": {"name": "r²SCAN+rVV10 by independent particles, moved to HSE06's gap, without excitons, local fields, phonons or spin–orbit coupling", "program": "dft", "known_error": "In our tests on 54 crystals with direct gaps over 1.2 eV, it missed the refractive index measured below the gap by 3% on average, while Abbe numbers were about a quarter too high, and absorption near the edge was often only half the measured."}, "notes": ["If p, d or f levels of Pa form a band edge, spin–orbit coupling mixes them, which can brighten a weak or forbidden transition, though not one that parity forbids, and can shrink the spread between polarisations. r²SCAN+rVV10 misplaces the f levels of Pa, so the transitions from or to them are unreliable.", "The onsets share the error of HSE06's gap. In our three tests on gaps that end in an empty f level, HSE06 without spin–orbit coupling lay 0 to 1.1 eV above the measured optical gap.", "Coordinates of k are in the reciprocal axes of the conventional cell.", "The remaining notes are on the crystal's structure and ground state.", "Few compounds of Pa have been made, so a missing competing phase is likelier than usual.", "The gap in r²SCAN+rVV10 is typically 20 to 30% too narrow, by our tests.", "With spin–orbit coupling a gap in r²SCAN+rVV10 is usually too narrow, so it needn't be nearer the real one than the gap without."], "caution": "Some of these results are doubtful; see the notes after them.", "values": {"refractive_index_at_long_wavelengths": 2.19, "electronic_permittivity": 4.81, "refractive_index_at_589_nm": 2.35, "refractive_index_at_589_nm_by_polarisation": {"along a": 2.35, "along b": 2.29, "along c": 2.4}, "birefringence_at_long_wavelengths": 0.1, "birefringence_at_589_nm": 0.109, "abbe_number": null, "onset_of_direct_absorption_at_1_per_μm_eV": 2.75, "onset_above_band_gap_eV": 0.22, "onset_of_direct_absorption_at_10_per_μm_eV": 3.13, "direct_absorption_at_589_nm_per_μm": 0, "efficiency_of_an_ideal_solar_cell_0.5_μm_thick_by_direct_absorption_percent": 7.4}, "structure": {"cell": {"a": 5.177, "b": 7.603, "c": 14.829}, "sites": [["Rb", "2a", 0, 0, 0], ["Ba", "4j", 0.5, 0, 0.2876], ["Pa", "2c", 0.5, 0.5, 0], ["S", "2d", 0.5, 0, 0.5], ["S", "8l", 0, 0.2329, 0.3686]], "relaxed_in": "r²SCAN+rVV10", "starting_structure": "a calculated one from the Alexandria database"}, "ground_state": {"method": "r²SCAN+rVV10", "program": "dft", "energy_above_hull_meV_per_atom": 17, "magnetic_order": "none"}, "notes_on_the_results": {"notes": ["Every transition is moved up by 0.77 eV, which makes the least direct gap 2.64 eV, as in HSE06. The band gap in HSE06 is 2.53 eV, and without phonons nothing is absorbed between the two.", "The transition across r²SCAN+rVV10's least direct gap, at the zone-boundary point k = (0.5, 0, 0.5), is weak: its Kane energy 2|p|²/m is 0.03 eV, as a mean over polarisations (0.00 along a, 0.08 along b and 0.00 along c). The first transition at that point whose mean Kane energy is 1 eV or more lies 0.95 eV higher.", "Some polarisation reaches 1 per μm at 2.72 eV, and at 2.85 eV all of them do, a spread of 0.13 eV. By axis, it is first reached at 2.74 eV along a, 2.72 eV along b and 2.85 eV along c.", "Up to 10 eV, the mean ε₂, smoothed by 0.1 eV, has peaks of 4.1 at 3.6 eV, 7.8 at 5.8 eV and 5.3 at 7.8 eV.", "The mean index rises by 0.1694 from 656 to 486 nm, for an Abbe number of 8.0, which doesn't count, since the crystal absorbs at or near those wavelengths.", "Sunlight (AM1.5G) offers 5.9 mA/cm² above the band gap of 2.53 eV, of which a film 500 nm thick on a mirror, with no reflection at its front, absorbs 3.7 by direct transitions. With only the radiative loss of a perfect absorber with that gap, a film's efficiency would be 7.4%.", "Spin–orbit coupling, which is left out, narrows the least direct gap by 0.13 eV, and may move the onsets by as much."]}, "run_times": {"this_property": ["HSE06 single point with band energies (9 atoms, 45 k-points, bands at 6 k-points): 2.0 min on 16 vCPUs (Intel Xeon).", "r²SCAN+rVV10 single point with independent-particle optics (9 atoms, 72 k-points, 36-point k-mesh for the optics, 109 bands, k·p interpolation between the k-points): 67 s on 4 vCPUs (Intel Xeon).", "r²SCAN+rVV10 single point with independent-particle optics (9 atoms, 72 k-points, 1 k-point for the optics, 41 empty bands): 42 s on 4 vCPUs (Intel Xeon).", "Together these used 39 vCPU-minutes."]}}